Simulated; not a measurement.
{"material": "amorphous Be₁O₀.₆₁N₀.₂₆ on 4H-SiC", "family": "amorphous insulators on GaN and silicon carbide", "design": {"channel": "4H-SiC", "host": "Be", "guest": null, "share": 0.5, "nitrogen": 0.3}, "what": "one cell of amorphous Be₁O₀.₆₁N₀.₂₆", "formula": "Be86N22O53", "method": "Quenched from the melt with the learned potential PET-MAD, which also gave the vibrations, and relaxed with its cell in r²SCAN (our DFT code). The gap with vibrations is from one snapshot, so its difference from the gap at rest is noisy. A gap is at Γ. It passes over one filled level for every 20 anions, and up to as many empty ones that are spread over fewer than ten atoms. The optical permittivity is from r²SCAN in VASP.", "check_against_measurements": {"summary": "Barriers for holes were compared with 18 photoemission values from three groups, mostly of simple oxides on GaN. A change of insulator within one group's values was 0.63 eV off, against 1.03 eV for predicting no change, but among the metal oxides alone it was hardly better than predicting no change. Barriers for electrons failed the same check (1.6 eV off, no better than no change), and oxynitrides, the interface's own dipole and the other properties are unchecked.", "properties": {"barrier for holes": {"bar": "missed, with an error in a change of 0.63 eV, where 0.5 was allowed and predicting no change gives 1.03", "least_change_taken_as_resolved": "0.65 eV"}}, "failed": {"barrier for electrons": "an error in a change of 1.63 eV, against a bar of 0.50 and 1.60 for predicting no change"}}, "known_limit": "Against 12 measured cases on GaN and SiC, ten of this method's conduction edges were within about 0.8 eV, as often high as low. MgO's was about 3 eV too low, and that of an oxide of Al and Ti 1.5 eV too high. So a change in the barrier for electrons between insulators was no better than predicting none.", "caveats": ["By our own rule, a cell is partly crystallised if its cations' strongest Bragg peak is over half a perfect crystal's. Glassy ones have 0.15 to 0.4 of it, and some lie between.", "The hybrid's gaps of these glasses can miss those of real films by about 2 eV either way. Silica's is 9.9 eV against a measured 8.9 (Afanas'ev and Stesmans, 2000), and MgO's barriers on GaN are 2.3 eV for holes and 0.1 for electrons, against a measured 1.2 and 2.8 (Supardan and colleagues, 2019)."], "quench_ps": 15.0, "partly_crystallised": false, "density_g_cm3": 2.291, "optical_permittivity_zz": 3.015, "gap_ev": {"r2scan": 4.501, "hse06": 5.446, "dielectric_dependent_pbe0": 6.875, "dielectric_dependent_pbe0_with_vibrations": 6.342}, "cations": {"Be": {"anions_around": 3.419, "median_bond_angstrom": 1.629}}, "largest_force_left_ev_angstrom": 0.037, "structure_from_learned_potential": {"lattice_angstrom": [[11.2, 0.0, 0.0], [0.0, 11.2, 0.0], [0.0, 0.0, 11.2]], "sites_fractional": [["Be", 0.0897, 0.4352, 0.0155], ["Be", 0.2526, 0.8151, 0.1589], ["Be", 0.3179, 0.1397, 0.8166], ["Be", 0.3204, 0.622, 0.9796], ["Be", 0.0925, 0.0221, 0.3072], ["Be", 0.4042, 0.7422, 0.33], ["O", 0.2195, 0.0504, 0.3429], ["Be", 0.9011, 0.3489, 0.014], ["Be", 0.5315, 0.1244, 0.4675], ["O", 0.0767, 0.8956, 0.3672], ["Be", 0.8093, 0.6206, 0.6804], ["Be", 0.3356, 0.2677, 0.9686], ["O", 0.5946, 0.1423, 0.7409], ["O", 0.7291, 0.9699, 0.6627], ["N", 0.8755, 0.483, 0.3037], ["Be", 0.1594, 0.2614, 0.0153], ["Be", 0.5084, 0.9368, 0.1094], ["Be", 0.9753, 0.5621, 0.2293], ["O", 0.272, 0.4921, 0.2111], ["O", 0.1313, 0.991, 0.7929], ["Be", 0.8475, 0.9339, 0.9176], ["Be", 0.2303, 0.9015, 0.3836], ["Be", 0.1768, 0.5727, 0.1452], ["Be", 0.7719, 0.2019, 0.4738], ["O", 0.1804, 0.5263, 0.4343], ["Be", 0.1167, 0.0864, 0.9109], ["O", 0.4426, 0.1569, 0.3549], ["O", 0.4266, 0.0502, 0.1346], ["O", 0.0135, 0.8065, 0.1238], ["Be", 0.3415, 0.4217, 0.0837], ["Be", 0.2954, 0.0449, 0.0704], ["O", 0.4832, 0.836, 0.3921], ["Be", 0.0988, 0.1185, 0.7161], ["N", 0.6419, 0.4984, 0.2044], ["Be", 0.1407, 0.2896, 0.4238], ["Be", 0.1952, 0.7239, 0.8378], ["O", 0.5719, 0.6243, 0.6055], ["O", 0.4199, 0.3041, 0.0791], ["Be", 0.801, 0.7384, 0.2982], ["Be", 0.2345, 0.7731, 0.5947], ["O", 0.8866, 0.6716, 0.9609], ["Be", 0.5441, 0.7544, 0.9386], ["N", 0.9916, 0.0101, 0.9817], ["N", 0.2448, 0.6884, 0.0866], ["N", 0.5062, 0.0105, 0.5515], ["Be", 0.0911, 0.7032, 0.0477], ["O", 0.8662, 0.3119, 0.5026], ["Be", 0.2629, 0.943, 0.7625], ["Be", 0.2524, 0.5508, 0.7055], ["Be", 0.6023, 0.2451, 0.6397], ["O", 0.4158, 0.2573, 0.8414], ["Be", 0.2127, 0.3057, 0.6628], ["Be", 0.9262, 0.0611, 0.1045], ["Be", 0.0267, 0.6318, 0.6247], ["Be", 0.7305, 0.9563, 0.1237], ["Be", 0.0008, 0.4874, 0.7632], ["Be", 0.9232, 0.5468, 0.0094], ["Be", 0.7325, 0.557, 0.0993], ["O", 0.788, 0.8703, 0.0296], ["Be", 0.3515, 0.6099, 0.1611], ["Be", 0.8749, 0.7604, 0.0686], ["Be", 0.8311, 0.8702, 0.6711], ["O", 0.9398, 0.3629, 0.7027], ["Be", 0.4846, 0.1384, 0.2231], ["Be", 0.9799, 0.2692, 0.5926], ["N", 0.0477, 0.5569, 0.097], ["Be", 0.9043, 0.3477, 0.3614], ["O", 0.8666, 0.8574, 0.3055], ["N", 0.8423, 0.2626, 0.2456], ["O", 0.7804, 0.0886, 0.1047], ["Be", 0.8161, 0.4059, 0.1953], ["Be", 0.6419, 0.9613, 0.5557], ["O", 0.0179, 0.6677, 0.3158], ["O", 0.7464, 0.7442, 0.6524], ["Be", 0.9965, 0.2574, 0.2094], ["Be", 0.5899, 0.3762, 0.259], ["N", 0.7592, 0.6527, 0.4062], ["N", 0.6231, 0.8935, 0.1928], ["Be", 0.6019, 0.7224, 0.7001], ["O", 0.9038, 0.8606, 0.8043], ["Be", 0.3695, 0.7043, 0.7515], ["O", 0.0031, 0.131, 0.6121], ["Be", 0.0764, 0.92, 0.0661], ["Be", 0.4791, 0.0428, 0.6859], ["O", 0.0823, 0.7686, 0.9013], ["O", 0.2877, 0.8801, 0.5141], ["N", 0.3244, 0.6421, 0.619], ["O", 0.4906, 0.8764, 0.9871], ["Be", 0.0918, 0.4692, 0.5455], ["Be", 0.4094, 0.3037, 0.3681], ["O", 0.034, 0.1841, 0.8324], ["Be", 0.2622, 0.4587, 0.8638], ["O", 0.9959, 0.0883, 0.2236], ["O", 0.4636, 0.6491, 0.2308], ["Be", 0.6004, 0.872, 0.336], ["Be", 0.8912, 0.1383, 0.3127], ["O", 0.257, 0.8073, 0.7463], ["N", 0.5083, 0.4031, 0.3733], ["N", 0.8242, 0.4551, 0.0595], ["Be", 0.5611, 0.3481, 0.4971], ["O", 0.857, 0.2451, 0.9337], ["O", 0.7898, 0.6909, 0.1658], ["Be", 0.8241, 0.9341, 0.4163], ["Be", 0.0977, 0.651, 0.4258], ["O", 0.1151, 0.3285, 0.5574], ["O", 0.1137, 0.5264, 0.6771], ["O", 0.2286, 0.1808, 0.7083], ["Be", 0.6179, 0.4952, 0.6404], ["Be", 0.0309, 0.8448, 0.4967], ["N", 0.2314, 0.3869, 0.9833], ["N", 0.0973, 0.7308, 0.5456], ["Be", 0.7367, 0.5481, 0.3084], ["O", 0.9573, 0.5288, 0.5295], ["O", 0.0377, 0.2999, 0.0798], ["O", 0.9189, 0.9038, 0.5542], ["O", 0.2828, 0.8054, 0.2909], ["Be", 0.9253, 0.0462, 0.5402], ["O", 0.002, 0.4328, 0.8969], ["O", 0.4171, 0.5417, 0.0478], ["Be", 0.7067, 0.0578, 0.7579], ["N", 0.5053, 0.763, 0.7961], ["Be", 0.4493, 0.6331, 0.5548], ["N", 0.2706, 0.2991, 0.3717], ["O", 0.0386, 0.2973, 0.3368], ["Be", 0.9974, 0.8089, 0.2763], ["Be", 0.4573, 0.8963, 0.8527], ["Be", 0.5395, 0.5881, 0.1228], ["O", 0.9356, 0.6262, 0.74], ["N", 0.8412, 0.081, 0.4286], ["O", 0.616, 0.2076, 0.9658], ["O", 0.7866, 0.0564, 0.8703], ["Be", 0.9238, 0.123, 0.8968], ["O", 0.5992, 0.2325, 0.1978], ["O", 0.7546, 0.4996, 0.6501], ["Be", 0.2897, 0.5929, 0.4916], ["N", 0.2759, 0.604, 0.847], ["Be", 0.2963, 0.1578, 0.3553], ["O", 0.2099, 0.9354, 0.098], ["Be", 0.7346, 0.1942, 0.1894], ["O", 0.4066, 0.616, 0.4231], ["O", 0.6926, 0.8776, 0.4534], ["Be", 0.7465, 0.1595, 0.9655], ["Be", 0.6787, 0.7744, 0.1137], ["N", 0.2404, 0.1455, 0.9743], ["N", 0.3878, 0.01, 0.79], ["N", 0.6331, 0.2209, 0.5021], ["Be", 0.4879, 0.5432, 0.3343], ["Be", 0.4213, 0.9098, 0.4918], ["N", 0.5358, 0.3747, 0.6465], ["Be", 0.5407, 0.1997, 0.855], ["Be", 0.4236, 0.3549, 0.7326], ["Be", 0.7149, 0.7404, 0.5057], ["O", 0.6122, 0.6763, 0.0344], ["Be", 0.9431, 0.7222, 0.8482], ["Be", 0.2411, 0.4341, 0.3329], ["Be", 0.547, 0.2614, 0.0691], ["Be", 0.86, 0.424, 0.5969], ["Be", 0.0367, 0.9012, 0.8508], ["Be", 0.9566, 0.3061, 0.83], ["Be", 0.8832, 0.5738, 0.4163], ["O", 0.2921, 0.4074, 0.7275]]}, "structure_after_r2scan": {"lattice_angstrom": [[11.268, 0.057, -0.104], [0.057, 11.148, 0.184], [-0.104, 0.184, 11.147]], "sites_fractional": [["Be", 0.0895, 0.4343, 0.0173], ["Be", 0.2528, 0.8097, 0.1579], ["Be", 0.3164, 0.1396, 0.8194], ["Be", 0.3201, 0.6184, 0.9812], ["Be", 0.0955, 0.0244, 0.3024], ["Be", 0.4065, 0.7396, 0.3322], ["O", 0.2229, 0.0496, 0.3352], ["Be", 0.8929, 0.3374, 0.0373], ["Be", 0.531, 0.1241, 0.4677], ["O", 0.0774, 0.8965, 0.3612], ["Be", 0.8081, 0.6224, 0.676], ["Be", 0.3359, 0.2641, 0.972], ["O", 0.5906, 0.1371, 0.7433], ["O", 0.7348, 0.9765, 0.659], ["N", 0.8751, 0.4864, 0.3019], ["Be", 0.1606, 0.2601, 0.017], ["Be", 0.5087, 0.9296, 0.1096], ["Be", 0.9729, 0.5638, 0.2264], ["O", 0.2764, 0.4875, 0.2161], ["O", 0.1302, 0.9931, 0.7969], ["Be", 0.8489, 0.9363, 0.9171], ["Be", 0.2329, 0.8997, 0.3793], ["Be", 0.1791, 0.5664, 0.1463], ["Be", 0.7707, 0.2053, 0.4751], ["O", 0.1792, 0.5283, 0.4355], ["Be", 0.1165, 0.087, 0.9145], ["O", 0.4413, 0.1568, 0.352], ["O", 0.4283, 0.0437, 0.135], ["O", 0.014, 0.8036, 0.1219], ["Be", 0.3444, 0.4165, 0.0874], ["Be", 0.2963, 0.0401, 0.0722], ["O", 0.4859, 0.8317, 0.3948], ["Be", 0.0963, 0.1223, 0.7199], ["N", 0.6511, 0.4906, 0.2], ["Be", 0.1389, 0.2887, 0.4289], ["Be", 0.1947, 0.7241, 0.8372], ["O", 0.5671, 0.6206, 0.6134], ["O", 0.4216, 0.2963, 0.0842], ["Be", 0.7977, 0.7486, 0.2914], ["Be", 0.2352, 0.7761, 0.594], ["O", 0.8868, 0.6724, 0.9568], ["Be", 0.5435, 0.7487, 0.9385], ["N", 0.9905, 0.0101, 0.9835], ["N", 0.246, 0.6842, 0.087], ["N", 0.5065, 0.0074, 0.5525], ["Be", 0.0914, 0.7003, 0.0473], ["O", 0.8637, 0.3157, 0.5014], ["Be", 0.2602, 0.9447, 0.7644], ["Be", 0.2514, 0.5527, 0.7062], ["Be", 0.6001, 0.2415, 0.6418], ["O", 0.4148, 0.2547, 0.8447], ["Be", 0.2109, 0.3088, 0.6641], ["Be", 0.9271, 0.0611, 0.1061], ["Be", 0.0272, 0.6357, 0.6218], ["Be", 0.7362, 0.9505, 0.1288], ["Be", 0.0018, 0.4917, 0.7609], ["Be", 0.9254, 0.5424, 0.0005], ["Be", 0.7292, 0.5569, 0.0855], ["O", 0.7865, 0.8694, 0.0265], ["Be", 0.3542, 0.6051, 0.1634], ["Be", 0.8752, 0.7572, 0.0646], ["Be", 0.833, 0.8732, 0.6688], ["O", 0.9392, 0.3658, 0.7041], ["Be", 0.4819, 0.1378, 0.2197], ["Be", 0.9767, 0.2716, 0.5948], ["N", 0.0489, 0.5558, 0.0984], ["Be", 0.9047, 0.3517, 0.358], ["O", 0.8648, 0.8682, 0.2957], ["N", 0.8445, 0.2671, 0.2351], ["O", 0.7823, 0.0842, 0.108], ["Be", 0.8043, 0.4147, 0.1931], ["Be", 0.6447, 0.9654, 0.5538], ["O", 0.0085, 0.6698, 0.3178], ["O", 0.7434, 0.7472, 0.6486], ["Be", 0.001, 0.2567, 0.2105], ["Be", 0.5926, 0.3733, 0.2607], ["N", 0.7588, 0.6602, 0.401], ["N", 0.6259, 0.885, 0.192], ["Be", 0.5995, 0.7216, 0.6997], ["O", 0.9046, 0.8648, 0.8026], ["Be", 0.3688, 0.7052, 0.7521], ["O", 0.9984, 0.1319, 0.6159], ["Be", 0.0766, 0.9173, 0.065], ["Be", 0.4764, 0.0392, 0.6866], ["O", 0.0828, 0.767, 0.9003], ["O", 0.2897, 0.8814, 0.5107], ["N", 0.3232, 0.6451, 0.6209], ["O", 0.485, 0.8654, 0.9905], ["Be", 0.0897, 0.4717, 0.5464], ["Be", 0.4082, 0.3015, 0.3684], ["O", 0.0338, 0.1887, 0.8364], ["Be", 0.2608, 0.4578, 0.8657], ["O", 0.9982, 0.0945, 0.223], ["O", 0.467, 0.6435, 0.2343], ["Be", 0.6007, 0.8687, 0.3357], ["Be", 0.894, 0.1448, 0.3116], ["O", 0.2548, 0.8096, 0.7456], ["N", 0.5067, 0.4012, 0.3699], ["N", 0.8243, 0.4572, 0.0527], ["Be", 0.5601, 0.3481, 0.4971], ["O", 0.8594, 0.2453, 0.9419], ["O", 0.7933, 0.6905, 0.1645], ["Be", 0.8235, 0.9412, 0.4096], ["Be", 0.0941, 0.6522, 0.4249], ["O", 0.1111, 0.3308, 0.5598], ["O", 0.1138, 0.5282, 0.6769], ["O", 0.2252, 0.183, 0.712], ["Be", 0.6186, 0.4924, 0.643], ["Be", 0.0319, 0.8486, 0.4924], ["N", 0.2333, 0.3859, 0.9876], ["N", 0.0998, 0.733, 0.5421], ["Be", 0.7405, 0.5561, 0.3016], ["O", 0.9575, 0.5339, 0.5269], ["O", 0.0411, 0.3007, 0.0814], ["O", 0.9201, 0.9041, 0.5501], ["O", 0.2849, 0.8013, 0.2909], ["Be", 0.923, 0.0484, 0.5407], ["O", 0.007, 0.4423, 0.8949], ["O", 0.4192, 0.5376, 0.0523], ["Be", 0.7078, 0.0591, 0.7559], ["N", 0.5045, 0.7633, 0.7958], ["Be", 0.4461, 0.6293, 0.5594], ["N", 0.2703, 0.297, 0.3825], ["O", 0.0374, 0.2953, 0.3397], ["Be", 0.9948, 0.8118, 0.2722], ["Be", 0.4534, 0.893, 0.8544], ["Be", 0.5431, 0.5813, 0.1274], ["O", 0.9354, 0.6314, 0.7345], ["N", 0.8401, 0.0868, 0.4259], ["O", 0.6173, 0.2077, 0.9664], ["O", 0.7883, 0.0612, 0.8684], ["Be", 0.9249, 0.1262, 0.8987], ["O", 0.6024, 0.2274, 0.2002], ["O", 0.7548, 0.5008, 0.6471], ["Be", 0.2841, 0.5997, 0.4937], ["N", 0.2764, 0.6033, 0.8477], ["Be", 0.2966, 0.1564, 0.3582], ["O", 0.2094, 0.9314, 0.0963], ["Be", 0.737, 0.1908, 0.1896], ["O", 0.402, 0.6127, 0.427], ["O", 0.6943, 0.8857, 0.4496], ["Be", 0.7476, 0.1589, 0.9658], ["Be", 0.6814, 0.7712, 0.1092], ["N", 0.2402, 0.1444, 0.9764], ["N", 0.3849, 0.0099, 0.7917], ["N", 0.6323, 0.2196, 0.5043], ["Be", 0.4786, 0.5409, 0.3415], ["Be", 0.4232, 0.9079, 0.4912], ["N", 0.5356, 0.3721, 0.6478], ["Be", 0.5389, 0.1949, 0.8565], ["Be", 0.4226, 0.3543, 0.7333], ["Be", 0.7202, 0.7483, 0.5005], ["O", 0.6168, 0.6682, 0.0338], ["Be", 0.9428, 0.7236, 0.8442], ["Be", 0.2427, 0.4346, 0.3411], ["Be", 0.5506, 0.2597, 0.0701], ["Be", 0.8593, 0.4278, 0.5939], ["Be", 0.0368, 0.9009, 0.8489], ["Be", 0.9579, 0.3142, 0.8374], ["Be", 0.8872, 0.582, 0.4088], ["O", 0.2917, 0.4081, 0.7282]]}, "run_times": ["r²SCAN and HSE06 on the channel's crystal in our DFT code (8 atoms): 8 s on 16 vCPUs (Intel Xeon).", "melt, quench and vibrations of the glass with PET-MAD, 6 runs (161 atoms): 1,662 to 3,516 s each on 4 vCPUs (AMD EPYC, Intel Xeon).", "r²SCAN relaxation of the glass in our DFT code, 6 runs (161 atoms): 75 to 212 s each on 16 vCPUs (AMD EPYC).", "levels of the glass in our DFT code, once with HSE06 and twice with dielectric-dependent PBE0, 6 runs (161 atoms): 147 to 275 s each on 16 vCPUs (AMD EPYC).", "melt and quench of the insulator on the channel with PET-MAD, 10 runs (330 atoms): 1,388 to 2,759 s each on 16 vCPUs (AMD EPYC).", "r²SCAN relaxation of the stack in our DFT code, 10 runs (426 atoms): 173 to 332 s each on 16 vCPUs (Intel Xeon)."]}